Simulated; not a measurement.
{"material": "ZrO2 with La on 3.12% of the cation sites and V on 3.12% of the cation sites, stress-free", "series": ["ZrO2 with 1 La on cation sites and 1 X on cation sites, in a cell of 32 formula units, stress-free: the element X changes", "Fluorite oxides with 1 La on cation sites and 1 V on cation sites, in a cell of 32 formula units, stress-free: the host changes", "ZrO2 with 1 X on cation sites and 1 V on cation sites, in a cell of 32 formula units, stress-free: the element X changes", "ZrO2 with n La on cation sites and n V on cation sites, in a cell of 32 formula units, stress-free: the number n changes"], "method": "Plane-wave PAW DFT in our DFT code, with static nuclei, in a neutral periodic cell of 32 formula units, Zr30LaVO64. Structures were searched with the learned potential PET-MAD, which also proposed the steps, and relaxed on r²SCAN+rVV10's forces at the k-point (¼, ¼, ¼). Values in r²SCAN, PBEsol and LDA are each relaxed again in that functional, on its own lattice, and HSE06's are single points on the r²SCAN+rVV10 structures. Energies, gaps and charges are taken on four k-points that include Γ, after a search for lower electronic states, which also tries spin in the main method, and in the others if the gap is narrow. A gap is between the last filled and the first empty level there, a defect's included. The smooth cutoff is centred at 570 eV, or 510 eV in HSE06. The cell's edges are free and its angles held. The polar phase's long axis is a, its polar and spacer layers alternate along b, and its polar axis is c. Space groups are those of the pure oxides. The starting state was tested for a plateau by relaxing its atoms further, towards 0.001 eV/Å, and then its cell if they moved, and any fall of over 0.5 meV per formula unit was kept. The reversed states and any minimum on a route weren't tested so. The cations are in one fixed quasi-random arrangement. Coordinations are Hoppe's effective ones, with their weighted bond lengths. The dopants' and vacancies' sites aren't searched again in the reversed state, so it can differ in energy. Uniform reversal is a climbing elastic band on which the rows of anions along c are held in step, as is the ions' net shift along a and b. The atoms are otherwise free. A barrier is its top over the starting state. That top wasn't tested for a second unstable direction, so a lower way may lie beside it. The polarisation is half the charge that a reversal moves along c, by Berry phases. Those phases, and the images' and the reversed state's energies, are at (¼, ¼, ¼). The steepest slope is the field along c at which the band's own path would run downhill throughout. Nothing is relaxed in a field, so it only estimates the intrinsic coercive field. Real films switch by nuclei and moving walls, at lower fields. The free path holds no atoms, and its barrier depends on the cell's size. It was searched with PET-MAD, on which its way between the saddles rests. The other methods have only the saddle that is highest in the main one.", "known_errors": ["The checks against measurements give mean differences, for r²SCAN+rVV10 unless another method is named. Our marks were set beforehand. A value's is in brackets, and changes between compositions or stresses have to be within 50% of their size, with 80% going the right way.", "The polarisation by the tetragonal route, against spontaneous ones inferred from Y-doped HfO2 films: 12% off on 3 values (mark 20%). This met our marks.", "That polarisation, against √3 times the remanent one of (111) HfO2 films with Ce, Y or Zr: 2.1 times as large on 5 values (mark 20%); the changes are 46% off; 2 of 2 go the right way. This missed our marks. A remanent value counts only the part of a film that is polar and switches.", "The steepest slope of a uniform reversal's energy against its polarisation, on the route where it's least, against the coercive fields along c of (111) HfO2 films with Ce, Y or Zr: 7.7 times as large on 5 values (mark 50%). This missed our marks. Films switch by nuclei and moving walls.", "Barriers have no measured values. Other dopants weren't checked, nor the effects of vacancies or strain.", "VASP's r²SCAN+rVV10 differs by 4% on 22 barriers (of 74 meV per formula unit on average).", "In undoped crystals, on 24 barriers (of 106 meV per formula unit on average), the differences from the RPA are 5% for r²SCAN+rVV10, 7% for r²SCAN, 5% for PBEsol, 9% for LDA and 12% for HSE06.", "The free path is searched twice, the second time harder, and the lower sound one is kept. ", "Our DFT code warns that the Berry phases' mesh is coarse, but 2×2×4 k-points changed 15 polarisations by 0.3% at most.", "Another quasi-random arrangement of the dopants changed 48 uniform barriers by 11% on average, and 37 meV per formula unit at most."], "starting_state": {"r²SCAN+rVV10": {"a_b_c_A": [5.305, 5.075, 5.101], "volume_per_cation_site_A3": 34.34, "by_element": {"La": {"coordination": 6.8, "bond_A": 2.37, "bader_charge_e": 2.15}, "Zr": {"coordination": 6.5, "bond_A": 2.141, "bader_charge_e": 2.69}, "V": {"coordination": 4.7, "bond_A": 1.843, "bader_charge_e": 2.36}, "O": {"coordination": 3.2, "bond_A": 2.128, "bader_charge_e": -1.33}}, "mean_anion_shifts_from_fluorite_A": {"tetragonal_along_a": 0.373, "polar_along_c": 0.258, "antipolar_along_c": 0.264}}, "gap_eV": {"r²SCAN+rVV10": 2.06, "HSE06": 3.23}}, "uniform_reversal": {"by the tetragonal structure": {"motion": "The threefold oxygens go back through their fluorite sites, and the same layers end polar.", "barrier_meV_per_formula_unit": {"r²SCAN+rVV10": 19.9, "HSE06": 18.8}, "polarisation_uC_per_cm2": {"r²SCAN+rVV10": 47.3, "r²SCAN": 44.5, "PBEsol": 48.3, "LDA": 51.4}, "steepest_slope_as_a_field_there_and_back_MV_per_cm": {"r²SCAN+rVV10": [7.3, 8.1], "r²SCAN": [7.3, 7.1], "PBEsol": [7.5, 7.7], "LDA": [9.2, 10.6]}, "reversed_state's_energy_meV_per_formula_unit": {"r²SCAN+rVV10": -9.6, "r²SCAN": -9.1, "PBEsol": -8.6, "LDA": -9.2}, "r²SCAN+rVV10": {"tetragonal_minimum": "yes", "anions'_mean_travel_against_the_cations_A": 0.519, "effective_charge_of_an_anion_over_that_travel_e": -1.95, "images": {"charge_switched_uC_per_cm2": [0.0, 6.3, 12.6, 20.0, 27.5, 36.1, 46.8, 57.6, 66.4, 73.1, 81.4, 87.9, 94.6], "energy_meV_per_formula_unit": [0.0, 5.0, 14.6, 19.9, 14.5, 0.1, -9.3, -1.8, 9.3, 12.6, 5.6, -4.6, -9.6], "largest_force_left_eV_per_A": 0.05}}, "top": {"r²SCAN+rVV10": {"a_b_c_A": [5.283, 5.101, 5.105], "volume_per_cation_site_A3": 34.39, "by_element": {"La": {"coordination": 7.5, "bond_A": 2.394, "bader_charge_e": 2.15}, "Zr": {"coordination": 6.2, "bond_A": 2.132, "bader_charge_e": 2.69}, "V": {"coordination": 4.0, "bond_A": 1.768, "bader_charge_e": 2.34}, "O": {"coordination": 3.0, "bond_A": 2.114, "bader_charge_e": -1.33}}, "mean_anion_shifts_from_fluorite_A": {"tetragonal_along_a": 0.328, "polar_along_c": 0.14, "antipolar_along_c": 0.12}}, "gap_eV": {"r²SCAN+rVV10": 2.49, "HSE06": 3.64}}}, "with the layers changing roles": {"motion": "The spacer layers turn polar as the polar ones turn into spacers. Halfway is the Pbcn structure, or the tetragonal one where the antipolar shift vanishes.", "barrier_meV_per_formula_unit": {"r²SCAN+rVV10": 22.8, "r²SCAN": 22.4, "PBEsol": 22.8, "HSE06": 23.3}, "polarisation_uC_per_cm2": {"r²SCAN+rVV10": 47.3, "r²SCAN": 44.6, "PBEsol": 48.4, "LDA": 51.5}, "steepest_slope_as_a_field_there_and_back_MV_per_cm": {"r²SCAN+rVV10": [6.4, 7.4], "r²SCAN": [6.3, 7.1], "PBEsol": [6.7, 7.6], "LDA": [6.6, 7.5]}, "reversed_state's_energy_meV_per_formula_unit": {"r²SCAN+rVV10": -1.1, "r²SCAN": -0.4, "PBEsol": -1.5, "LDA": -2.4}, "antipolar_shift_near_halfway_A": {"r²SCAN+rVV10": 0.01, "r²SCAN": 0.0, "PBEsol": 0.01, "LDA": 0.01}, "r²SCAN+rVV10": {"anions'_mean_travel_against_the_cations_A": 0.519, "effective_charge_of_an_anion_over_that_travel_e": -1.95, "images": {"charge_switched_uC_per_cm2": [0.0, 4.9, 9.5, 15.1, 23.1, 27.6, 34.4, 44.4, 58.2, 65.3, 71.2, 78.2, 84.0, 89.4, 94.6], "energy_meV_per_formula_unit": [0.0, 2.9, 8.9, 16.1, 19.7, 14.9, 7.3, 13.6, 20.4, 22.7, 18.8, 10.6, 2.5, -1.1], "largest_force_left_eV_per_A": 0.07}}, "top": {"r²SCAN+rVV10": {"a_b_c_A": [5.275, 5.101, 5.101], "volume_per_cation_site_A3": 34.32, "by_element": {"La": {"coordination": 7.5, "bond_A": 2.394, "bader_charge_e": 2.15}, "Zr": {"coordination": 6.3, "bond_A": 2.135, "bader_charge_e": 2.69}, "V": {"coordination": 4.2, "bond_A": 1.797, "bader_charge_e": 2.35}, "O": {"coordination": 3.1, "bond_A": 2.12, "bader_charge_e": -1.33}}, "mean_anion_shifts_from_fluorite_A": {"tetragonal_along_a": 0.32, "polar_along_c": -0.123, "antipolar_along_c": 0.105}}, "gap_eV": {"r²SCAN+rVV10": 2.46, "HSE06": 3.61}}}, "across the cation planes": {"motion": "The threefold oxygens go on through a plane of cations, by the Pbcm structure. That moves charge the opposite way to the other two routes.", "barrier_meV_per_formula_unit": {"r²SCAN+rVV10": 120.6, "r²SCAN": 136.2, "PBEsol": 123.2, "LDA": 115.9, "HSE06": 157.5}, "polarisation_uC_per_cm2": {"r²SCAN+rVV10": 71.7, "r²SCAN": 73.7, "PBEsol": 71.3, "LDA": 70.2}, "steepest_slope_as_a_field_there_and_back_MV_per_cm": {"r²SCAN+rVV10": [12.1, 10.9], "r²SCAN": [13.0, 11.9], "PBEsol": [13.0, 11.7], "LDA": [13.1, 11.7]}, "reversed_state's_energy_meV_per_formula_unit": {"r²SCAN+rVV10": -1.1, "r²SCAN": -0.4, "PBEsol": -1.6, "LDA": -2.4}, "r²SCAN+rVV10": {"anions'_mean_travel_against_the_cations_A": 0.756, "effective_charge_of_an_anion_over_that_travel_e": -2.03, "images": {"charge_switched_uC_per_cm2": [0.0, 8.6, 35.0, 52.1, 71.7, 92.3, 110.5, 124.6, 135.4, 143.4], "energy_meV_per_formula_unit": [0.0, 7.5, 32.3, 68.6, 105.4, 120.5, 101.7, 63.3, 31.0, 6.5, -1.1], "largest_force_left_eV_per_A": 0.07}}, "top": {"r²SCAN+rVV10": {"a_b_c_A": [5.292, 5.009, 5.025], "volume_per_cation_site_A3": 33.3, "by_element": {"La": {"coordination": 6.9, "bond_A": 2.396, "bader_charge_e": 2.13}, "Zr": {"coordination": 6.2, "bond_A": 2.131, "bader_charge_e": 2.67}, "V": {"coordination": 5.2, "bond_A": 1.875, "bader_charge_e": 2.34}, "O": {"coordination": 3.0, "bond_A": 2.11, "bader_charge_e": -1.32}}, "mean_anion_shifts_from_fluorite_A": {"tetragonal_along_a": 0.374, "polar_along_c": 0.626, "antipolar_along_c": 0.625}}, "gap_eV": {"r²SCAN+rVV10": 2.08, "HSE06": 3.21}}}}, "easiest_uniform_route": {"r²SCAN+rVV10": "by the tetragonal structure", "HSE06": "by the tetragonal structure"}, "lowest_free_path_found": {"search": "PET-MAD relaxed 14 paths, towards 3 reversed states. The one that was kept, by its r²SCAN+rVV10 top, began as the route by the tetragonal structure, taken as a moving front. It has 2 high summits in PET-MAD, of which r²SCAN+rVV10 refined 1.", "barrier_meV_per_formula_unit": {"r²SCAN+rVV10": 12.8, "r²SCAN": 12.9, "PBEsol": 13.2, "LDA": 10.9, "HSE06": 12.5}, "r²SCAN+rVV10": {"barrier_eV_per_cell": 0.41, "barrier_over_the_lowest_uniform_one": 0.64, "rows_of_oxygen_at_the_top": {"under a fifth of the way": 4, "on their way": 4, "over four fifths of the way": 0}}, "top": {"r²SCAN+rVV10": {"a_b_c_A": [5.275, 5.098, 5.105], "volume_per_cation_site_A3": 34.32, "by_element": {"La": {"coordination": 7.7, "bond_A": 2.405, "bader_charge_e": 2.15}, "Zr": {"coordination": 6.3, "bond_A": 2.134, "bader_charge_e": 2.69}, "V": {"coordination": 4.4, "bond_A": 1.803, "bader_charge_e": 2.35}, "O": {"coordination": 3.1, "bond_A": 2.121, "bader_charge_e": -1.33}}, "mean_anion_shifts_from_fluorite_A": {"tetragonal_along_a": 0.327, "polar_along_c": 0.134, "antipolar_along_c": 0.119}}, "gap_eV": {"r²SCAN+rVV10": 2.59, "HSE06": 3.77}}}, "changes": {"from": "ZrO2, stress-free", "the barrier to uniform reversal by the tetragonal structure, in meV per formula unit": {"r²SCAN+rVV10": -22.3, "HSE06": -22.3, "methods_agree_on_the_sign": "yes"}, "the barrier to uniform reversal with the layers changing roles, in meV per formula unit": "Not compared, as the two cases' bands pass by different structures halfway.", "the barrier to uniform reversal across the cation planes, in meV per formula unit": {"r²SCAN+rVV10": -8.5, "r²SCAN": -6.2, "PBEsol": -11.6, "LDA": -14.8, "HSE06": -6.3, "methods_agree_on_the_sign": "yes"}, "the barrier on the lowest free path found, in meV per formula unit": {"r²SCAN+rVV10": -29.4, "r²SCAN": -27.9, "PBEsol": -28.4, "LDA": -27.4, "HSE06": -28.4, "methods_agree_on_the_sign": "yes", "note": "The two paths differ in kind, as only one has its rows in step at its top."}, "the polarisation that reverses by the tetragonal structure, in μC/cm²": {"r²SCAN+rVV10": -6.4, "r²SCAN": -7.2, "PBEsol": -6.2, "LDA": -5.0, "methods_agree_on_the_sign": "yes"}, "the polarisation that reverses across the cation planes, in μC/cm²": {"r²SCAN+rVV10": 5.2, "r²SCAN": 5.9, "PBEsol": 5.1, "LDA": 4.1, "methods_agree_on_the_sign": "yes"}}, "r²SCAN+rVV10_structure_at_the_top_by_the_tetragonal_structure": {"cell_A": [[10.566, 0.0, 0.0], [0.0, 10.202, 0.0], [0.0, 0.0, 10.21]], "fractional_positions": {"La": "0.0061 0.9985 0.0124", "Zr": "0.0083 0.0072 0.5103; 0.9914 0.2507 0.2602; 0.9938 0.2482 0.7567; 0.0071 0.5013 0.0102; 0.0032 0.5084 0.5113; 0.9917 0.7470 0.2648; 0.9949 0.7450 0.7599; 0.2439 0.0037 0.2608; 0.2430 0.0033 0.7542; 0.2556 0.2463 0.0032; 0.2596 0.2440 0.5071; 0.2416 0.5035 0.7575; 0.2655 0.7502 0.0131; 0.2572 0.7399 0.5016; 0.5050 0.0068 0.0092; 0.5088 0.0013 0.5045; 0.4992 0.2496 0.2618; 0.4893 0.2444 0.7585; 0.5114 0.5113 0.0028; 0.5127 0.4983 0.5058; 0.5024 0.7534 0.2513; 0.4854 0.7443 0.7511; 0.7437 0.0111 0.2546; 0.7409 0.0027 0.7595; 0.7575 0.2497 0.0051; 0.7606 0.2448 0.5113; 0.7420 0.5067 0.2575; 0.7411 0.5081 0.7573; 0.7604 0.7501 0.0039; 0.7557 0.7508 0.5078", "V": "0.2360 0.4965 0.2614", "O": "0.1512 0.1354 0.1433; 0.1054 0.1421 0.3886; 0.1466 0.1315 0.6312; 0.1193 0.1505 0.8789; 0.0837 0.3839 0.1539; 0.1699 0.3999 0.3931; 0.0873 0.3876 0.6469; 0.1663 0.4000 0.9085; 0.1665 0.6107 0.1517; 0.0989 0.6438 0.3993; 0.1446 0.6354 0.6423; 0.1028 0.6419 0.9003; 0.1136 0.8610 0.1648; 0.1692 0.8999 0.4192; 0.0774 0.8969 0.6658; 0.1755 0.8856 0.9007; 0.3967 0.1421 0.1301; 0.3586 0.1097 0.3850; 0.3948 0.1140 0.6321; 0.3566 0.1134 0.8843; 0.3253 0.3901 0.1734; 0.4202 0.3459 0.4217; 0.3305 0.3534 0.6649; 0.4148 0.3574 0.9166; 0.4136 0.6441 0.1146; 0.3389 0.5973 0.3600; 0.3922 0.6133 0.6191; 0.3554 0.6165 0.8758; 0.3535 0.8830 0.1510; 0.4151 0.8449 0.4115; 0.3293 0.8522 0.6582; 0.4203 0.8557 0.9082; 0.6427 0.1404 0.1347; 0.6071 0.1310 0.3828; 0.6440 0.1328 0.6332; 0.6020 0.1392 0.8855; 0.5760 0.4008 0.1617; 0.6662 0.3866 0.4057; 0.5830 0.3919 0.6614; 0.6660 0.3982 0.9104; 0.6543 0.6376 0.1343; 0.5982 0.6302 0.3811; 0.6432 0.6335 0.6311; 0.6070 0.6419 0.8805; 0.5953 0.8968 0.1567; 0.6619 0.8887 0.4026; 0.5812 0.8906 0.6574; 0.6637 0.9011 0.9138; 0.8826 0.1314 0.1462; 0.8552 0.1141 0.3921; 0.8968 0.1213 0.6356; 0.8493 0.1248 0.8781; 0.8329 0.3708 0.1524; 0.9165 0.3618 0.4089; 0.8350 0.3639 0.6576; 0.9190 0.3565 0.9088; 0.9045 0.6216 0.1386; 0.8502 0.6167 0.3888; 0.8938 0.6188 0.6385; 0.8537 0.6073 0.8908; 0.8443 0.8662 0.1559; 0.9155 0.8606 0.4092; 0.8309 0.8645 0.6506; 0.8971 0.8507 0.8912"}}, "run_times": ["tighter r²SCAN+rVV10 relaxations of the phases in our DFT code, 12 runs (96 atoms): 47 to 85 s each on 8 vCPUs (AMD EPYC 9755).", "one route's r²SCAN+rVV10 relaxations and elastic bands in our DFT code, with starts and steps from PET-MAD, 3 runs (96 atoms): 958 to 1,450 s each on 8 vCPUs (AMD EPYC 9755).", "a search for paths with PET-MAD, and its r²SCAN+rVV10 saddles in our DFT code, 2 runs (96 atoms): 1,133 to 1,692 s each on 16 vCPUs (AMD EPYC 9755).", "r²SCAN+rVV10 single points in our DFT code, with a search for lower electronic states and Bader charges (96 atoms): 2,405 s on 8 vCPUs (AMD EPYC 9755).", "the phases, bands and saddle relaxed again in r²SCAN, in our DFT code, with steps from PET-MAD (96 atoms): 1,649 s on 8 vCPUs (AMD EPYC 9755).", "tighter r²SCAN relaxations of the phases in our DFT code (96 atoms): 201 s on 8 vCPUs (AMD EPYC 9755).", "r²SCAN single points in our DFT code, with a search for lower electronic states (96 atoms): 645 s on 8 vCPUs (AMD EPYC 9755).", "the phases, bands and saddle relaxed again in PBEsol, in our DFT code, with steps from PET-MAD (96 atoms): 1,221 s on 8 vCPUs (AMD EPYC 9755).", "tighter PBEsol relaxations of the phases in our DFT code (96 atoms): 187 s on 8 vCPUs (AMD EPYC 9755).", "PBEsol single points in our DFT code, with a search for lower electronic states (96 atoms): 178 s on 8 vCPUs (AMD EPYC 9755).", "the phases, bands and saddle relaxed again in LDA, in our DFT code, with steps from PET-MAD (96 atoms): 2,086 s on 8 vCPUs (AMD EPYC 9755).", "tighter LDA relaxations of the phases in our DFT code (96 atoms): 180 s on 8 vCPUs (AMD EPYC 9755).", "LDA single points in our DFT code, with a search for lower electronic states (96 atoms): 151 s on 8 vCPUs (AMD EPYC 9755).", "HSE06 single points in our DFT code, with a search for lower electronic states (96 atoms): 61 s on one H100.", "r²SCAN+rVV10 single points in our DFT code, with a search for lower electronic states and Berry phases (96 atoms): 2,038 s on 8 vCPUs (AMD EPYC 9755).", "r²SCAN single points in our DFT code, with a search for lower electronic states and Berry phases (96 atoms): 1,990 s on 8 vCPUs (AMD EPYC 9755).", "PBEsol single points in our DFT code, with a search for lower electronic states and Berry phases (96 atoms): 523 s on 8 vCPUs (AMD EPYC 9755).", "LDA single points in our DFT code, with a search for lower electronic states and Berry phases (96 atoms): 480 s on 8 vCPUs (AMD EPYC 9755).", "r²SCAN+rVV10 single points in our DFT code, with a search for lower electronic states, 2 runs (96 atoms): 196 to 240 s each on 8 vCPUs (AMD EPYC 9755)."]}